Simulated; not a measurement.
{"formula": "SrPd2Si2", "space_group": "I4/mmm", "property": "plasma frequency and Fermi velocity", "method": {"name": "r²SCAN", "program": "The DFT code and BoltzTraP2 26.3.1", "known_error": "In our tests on 28 metals, its plasma frequencies missed the measured ones by 13% in the median and were mostly too high, most of all in the magnets Fe and FeSn, at 1.7 and 2.6 times the measured."}, "notes": ["BoltzTraP2 interpolated the bands from 528 irreducible k-points. The sums over the Fermi surface are at 300 K, without spin–orbit coupling. The plasma frequency is Drude's, unscreened. All electrons are taken to have one mean free path λ, which isn't calculated. Correlations that make electrons heavier are left out."], "structure": {"cell": {"a": 4.314, "c": 9.947}, "sites": [["Sr", "2a", 0, 0, 0], ["Pd", "4d", 0, 0.5, 0.25], ["Si", "4e", 0, 0, 0.3732]], "relaxed_in": "r²SCAN", "starting_structure": "a calculated one from the Materials Project"}, "values": {"plasma_frequency_eV": 5.33, "rms_fermi_velocity_1e5_m_per_s": 6.14, "resistivity_times_mean_free_path_1e-16_ohm_m2": 11.2, "lowest_plasma_frequency_eV": 5.23, "highest_plasma_frequency_eV": 5.53, "resistivity_times_mean_free_path_along_best_axis_1e-16_ohm_m2": 10.9, "resistivity_times_mean_free_path_along_worst_axis_1e-16_ohm_m2": 11.9}, "ground_state": {"method": "r²SCAN", "program": "dft", "energy_above_hull_meV_per_atom": 0, "magnetic_order": "none"}, "notes_on_the_results": {"notes": ["The plasma frequency is 5.23 eV in the ab plane and 5.53 along c, with a root mean square of 5.33.", "The resistivity times λ is 10.9 × 10⁻¹⁶ Ω m² in the ab plane and 11.9 along c, with a harmonic mean of 11.2."]}, "run_times": {"this_property": ["r²SCAN single point with band energies, 4 runs (5 atoms, 512 k-points): from 10 s (bands at 89 k-points) to 17 s (bands at 320 k-points) on 4 vCPUs, summing to 50 s.", "r²SCAN single point with band energies (5 atoms, 512 k-points, bands at 528 k-points): 4 s on 16 vCPUs (AMD EPYC).", "BoltzTraP2, band interpolation and Boltzmann transport, 3 runs (5 atoms, 4 bands): from 7 s (89 irreducible k-points) to 8 s (528 irreducible k-points) on 4 vCPUs (Intel Xeon), summing to 22 s.", "Together these used 5.9 vCPU-minutes."]}}